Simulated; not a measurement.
{"material": "amorphous Al₃₈B₃₇Si₂₅ oxynitride with 32% N", "family": "silicate glasses and oxynitrides", "design": {"base": "Si", "second": "Al", "second_percent": 38, "third": "B", "third_percent": 37, "fourth": null, "fourth_percent": 0, "nitrogen": 32}, "nominal_atomic_percent": {"Al": 15.83, "B": 15.41, "N": 18.67, "O": 39.68, "Si": 10.41}, "method": "One cell of this glass, which learned potentials quenched from the melt and DFT then relaxed. One cell's values scatter about the glass's. Springs kept the hot anions from pairing. So fast a quench leaves more disorder than a real glass has, and the composition may really crystallise or unmix. VASP then calculated the cells in r²SCAN+rVV10 at one k-point, without spin. A cell counts as relaxed if no force is over 0.15 eV/Å. A learned potential proposes how the ions follow a strain or a field, and directions in which it slides are pinned. That can leave one cell's modulus a fifth too high. The moduli are Voigt's averages, an upper bound. Neighbours are counted within 1.32 times the cation's usual distance to its three nearest anions, and their means are over the cations. The mean bond length averages each kind of bond's median. The formation energy is from the elements' crystals and molecules, whose runs had their own cutoff and k-meshes, with no correction. The electrons' responses are plain r²SCAN's. The spectrum is of independent electrons on a finer mesh, with the empty bands raised by HSE06's shift. Tauc's line is fitted where α is 30,000 to 200,000 per cm, and no gap is given where it ends well below the cells' lowest transitions. The index is at 633 nm, from ε∞ in a finite field, with that spectrum's dispersion.", "check_against_measurements": {"summary": "Against measurements on dense films and bulk glasses of oxides and oxynitrides, this method's mean error, and its root-mean-square error in a change, were: density 1% low and 5% (45 cases); Young's modulus 18% low and 21% (29 cases); index 1% high and 3% (34 cases); dielectric constant κ 3% low and 37% (76 cases); Tauc gap 13% low and 23% (31 cases, and 1 with no value). Over amorphous materials of all sorts, they were 1% high and 2% for 50 bond lengths, and 1% high and 13% for 53 coordination numbers. No formation energy or thermal conductivity was compared.", "properties": {"density": {"bar": "met", "least_change_taken_as_resolved": "12%"}, "Young's modulus": {"bar": "missed, with an error in a change of 21% (23% among films), against a bar of 11% and 64% for predicting no change", "least_change_taken_as_resolved": "26%"}, "refractive index": {"bar": "missed, with an error in a change of 4.1% among films, against a bar of 3.5% and 19% for predicting no change", "least_change_taken_as_resolved": "7%"}, "dielectric constant κ": {"bar": "missed, with an error in a change of 37% (45% among films), against a bar of 15% and 90% for predicting no change", "least_change_taken_as_resolved": "57%"}, "Tauc gap": {"bar": "missed, with an error in a change of 23%, against a bar of 9% and 39% for predicting no change", "least_change_taken_as_resolved": "26%"}, "mean bond length": {"bar": "missed, with an error in a change of 2.7% among films, against a bar of 2% and 22% for predicting no change", "least_change_taken_as_resolved": "4%"}, "mean coordination number": {"bar": "missed, with an error in a change of 13% (15% among films), against a bar of 10% and 69% for predicting no change", "least_change_taken_as_resolved": "17%"}}}, "caution": "Some of these results are doubtful; see the notes after them.", "atoms_in_the_cell": {"Al": 16, "B": 15, "N": 19, "O": 40, "Si": 11}, "density_g_per_cm3": 2.549, "youngs_modulus_gpa": 102.25, "mean_coordination": 3.714, "mean_bond_length_angstrom": 1.666, "formation_energy_ev_per_atom": -2.266, "bulk_modulus_gpa": 59.467, "shear_modulus_gpa": 42.133, "failures": [], "structure_from_the_learned_potential": {"cubic_cell_side_angstrom": 10.602, "positions_angstrom": {"Al": [[6.026, 7.286, 1.868], [2.684, 2.526, 2.71], [2.879, 0.784, 0.156], [2.972, 4.56, 8.122], [3.805, 0.866, 5.027], [10.139, 4.929, 8.824], [8.496, 2.825, 7.95], [6.647, 2.322, 5.12], [5.955, 1.079, 9.317], [8.915, 10.383, 8.789], [2.854, 6.783, 1.674], [9.284, 1.059, 6.081], [9.92, 4.663, 5.619], [7.5, 6.685, 9.702], [1.663, 5.226, 4.092], [5.595, 2.451, 1.333]], "B": [[0.942, 2.442, 4.826], [3.694, 2.679, 9.89], [5.099, 3.34, 3.902], [2.51, 8.65, 10.437], [9.763, 3.029, 0.243], [7.213, 4.876, 1.102], [7.322, 8.109, 3.777], [5.294, 6.282, 7.814], [3.103, 10.6, 2.771], [2.055, 7.983, 8.16], [1.229, 4.527, 1.218], [9.785, 9.743, 0.334], [9.404, 9.038, 2.529], [4.004, 5.849, 5.733], [1.734, 6.203, 9.912]], "N": [[5.289, 10.224, 8.437], [6.39, 3.865, 4.024], [2.209, 7.509, 9.519], [5.713, 7.599, 7.486], [2.452, 0.933, 1.891], [10.26, 9.693, 9.75], [4.402, 0.265, 3.363], [4.204, 5.622, 7.169], [3.261, 4.907, 4.917], [8.986, 9.971, 1.46], [4.765, 2.559, 5.187], [4.149, 3.913, 9.357], [2.359, 2.22, 4.524], [1.764, 5.702, 0.637], [7.847, 9.313, 7.765], [7.015, 8.324, 5.189], [6.672, 1.028, 1.854], [4.66, 1.705, 10.492], [6.45, 3.888, 0.441]], "O": [[0.539, 5.974, 5.414], [6.676, 8.215, 9.907], [2.464, 9.583, 3.466], [2.398, 2.285, 9.933], [7.607, 0.56, 9.967], [8.597, 5.17, 4.71], [6.675, 2.816, 8.6], [6.166, 5.591, 8.807], [9.152, 2.019, 0.918], [8.022, 2.381, 6.178], [6.765, 0.691, 4.45], [9.312, 7.549, 6.31], [4.527, 6.573, 1.744], [2.577, 8.408, 1.155], [8.659, 8.335, 3.395], [0.87, 8.516, 5.024], [9.388, 3.406, 9.559], [2.907, 8.833, 7.565], [0.167, 3.782, 0.786], [8.062, 4.641, 2.143], [9.11, 10.058, 5.575], [7.088, 6.249, 0.762], [1.353, 5.245, 8.875], [3.345, 0.732, 6.726], [0.097, 1.557, 5.283], [4.69, 9.493, 5.891], [9.585, 4.207, 7.278], [9.322, 1.235, 7.874], [1.001, 7.479, 7.471], [1.828, 4.143, 2.457], [0.136, 8.746, 2.472], [9.053, 6.157, 9.302], [0.507, 3.766, 4.629], [2.479, 3.367, 6.99], [6.894, 6.656, 3.334], [4.454, 3.097, 2.656], [6.376, 8.924, 2.792], [4.586, 6.938, 5.107], [2.741, 9.885, 9.944], [1.897, 6.87, 3.24]], "Si": [[6.365, 8.886, 8.458], [8.299, 8.836, 6.202], [5.82, 4.042, 9.457], [3.989, 10.008, 7.331], [8.076, 0.779, 0.988], [0.278, 7.463, 6.053], [5.483, 8.074, 5.835], [1.347, 8.451, 3.49], [6.046, 0.045, 3.134], [7.48, 5.087, 3.611], [3.235, 3.33, 5.58]]}}, "structure_relaxed_by_dft": {"cubic_cell_side_angstrom": 10.563, "positions_angstrom": {"Al": [[6.036, 7.268, 1.824], [2.679, 2.504, 2.696], [2.862, 0.808, 0.147], [2.956, 4.554, 8.091], [3.828, 0.77, 5.048], [10.11, 4.905, 8.797], [8.476, 2.807, 7.913], [6.623, 2.307, 5.1], [5.948, 1.11, 9.288], [8.91, 10.328, 8.757], [2.883, 6.761, 1.677], [9.241, 1.032, 6.046], [9.898, 4.627, 5.593], [7.489, 6.685, 9.661], [1.677, 5.187, 4.073], [5.582, 2.454, 1.333]], "B": [[0.939, 2.394, 4.783], [3.674, 2.717, 9.869], [5.067, 3.343, 3.912], [2.547, 8.631, 10.385], [9.723, 3.021, 0.246], [7.216, 4.85, 1.102], [7.276, 8.075, 3.771], [5.262, 6.28, 7.768], [3.079, 10.544, 2.753], [2.027, 7.961, 8.124], [1.231, 4.526, 1.205], [9.832, 9.715, 0.353], [9.364, 8.966, 2.513], [3.978, 5.82, 5.693], [1.733, 6.2, 9.882]], "N": [[5.274, 10.224, 8.403], [6.353, 3.877, 4.057], [2.22, 7.495, 9.476], [5.62, 7.619, 7.462], [2.427, 0.912, 1.877], [10.279, 9.694, 9.717], [4.382, 0.24, 3.336], [4.196, 5.584, 7.123], [3.284, 4.84, 4.881], [8.98, 9.916, 1.455], [4.75, 2.503, 5.185], [4.137, 3.943, 9.334], [2.354, 2.168, 4.507], [1.765, 5.708, 0.643], [7.823, 9.229, 7.777], [6.934, 8.306, 5.173], [6.653, 1.023, 1.826], [4.634, 1.722, 10.451], [6.447, 3.878, 0.433]], "O": [[0.564, 5.933, 5.407], [6.602, 8.187, 9.91], [2.425, 9.549, 3.477], [2.37, 2.334, 9.934], [7.595, 0.554, 9.917], [8.58, 5.165, 4.7], [6.649, 2.812, 8.561], [6.164, 5.6, 8.759], [9.143, 2.002, 0.931], [7.999, 2.372, 6.15], [6.754, 0.682, 4.419], [9.231, 7.465, 6.269], [4.55, 6.51, 1.704], [2.641, 8.394, 1.147], [8.617, 8.299, 3.401], [0.821, 8.471, 4.998], [9.337, 3.382, 9.518], [2.873, 8.8, 7.498], [0.147, 3.818, 0.761], [8.04, 4.6, 2.16], [9.068, 9.983, 5.573], [7.117, 6.227, 0.762], [1.354, 5.234, 8.842], [3.28, 0.776, 6.752], [0.068, 1.515, 5.209], [4.619, 9.552, 5.863], [9.567, 4.184, 7.252], [9.289, 1.211, 7.833], [0.948, 7.476, 7.458], [1.832, 4.112, 2.434], [0.132, 8.626, 2.429], [9.045, 6.148, 9.273], [0.517, 3.735, 4.603], [2.439, 3.361, 6.972], [6.856, 6.632, 3.322], [4.441, 3.081, 2.65], [6.353, 8.889, 2.75], [4.48, 6.966, 5.082], [2.779, 9.87, 9.878], [1.919, 6.833, 3.236]], "Si": [[6.319, 8.87, 8.451], [8.236, 8.773, 6.196], [5.81, 4.055, 9.417], [3.924, 10.016, 7.364], [8.066, 0.759, 0.981], [0.244, 7.416, 6.032], [5.39, 8.098, 5.807], [1.334, 8.398, 3.478], [6.022, 0.046, 3.1], [7.447, 5.076, 3.617], [3.223, 3.265, 5.577]]}}, "notes_on_the_results": {"known_limit": "Over the 6 cells of amorphous Al₃₈B₃₇Si₂₅ oxynitride with 32% N, 5 of the 91 B atoms have only two neighbours. The learned potential's fast quench often leaves such atoms, so boron's coordination here, and the properties that depend on it, needn't be a real glass's."}, "run_times": ["melt and quench on the learned potential PET-MAD-S 1.6 (with VASP's single points, to correct its pressure), 6 runs (96 to 103 atoms): 3,001 to 18,207 s each on 4 vCPUs (AMD EPYC, Intel Xeon).", "r²SCAN+rVV10 relaxation in VASP, 6 runs (96 to 103 atoms): 155 to 371 s each on 16 vCPUs (AMD EPYC, Intel Xeon).", "r²SCAN response to a field in VASP, 4 runs (96 to 103 atoms): 804 to 1,352 s each on 16 vCPUs (AMD EPYC).", "r²SCAN+rVV10 force constants in VASP, 4 runs (96 to 103 atoms): 439 to 590 s each on 16 vCPUs (AMD EPYC, Intel Xeon).", "r²SCAN+rVV10 elastic constants in VASP, 5 runs (96 to 103 atoms): 489 to 1,345 s each on 16 vCPUs (AMD EPYC, Intel Xeon).", "HSE06 levels in VASP, 4 runs (96 to 103 atoms): 72 to 119 s each on 16 vCPUs (AMD EPYC, Intel Xeon).", "r²SCAN optical spectrum in VASP, 4 runs (96 to 103 atoms): 334 to 413 s each on 16 vCPUs (AMD EPYC, Intel Xeon).", "r²SCAN+rVV10 elastic constants in VASP, with no result: 1,036 s on 16 vCPUs (AMD EPYC)."]}